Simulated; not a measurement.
{"formula": "Ba2TaWO6", "space_group": "Fm-3m", "property": "a calculation that gave no result", "of": {"calculation": "the spins' linear response", "settings": {"transition": "Néel", "functional": "r2SCAN"}}, "method": {"name": "the spins' linear response, for the crystal as relaxed in r²SCAN+U (U = 3 eV on W)", "program": "dft"}, "notes": ["The remaining notes are on the crystal's structure and ground state.", "The gap in r²SCAN+U may be too narrow, but a U on Mo or W can also open a gap in a crystal that is really a metal.", "The magnetic orders were compared without spin–orbit coupling, which is strong on W, and can change which is lowest.", "r²SCAN+U can choose the wrong magnetic order, or give one to a crystal that really has none."], "caution": "The crystal's structure or ground state is in some doubt; see the notes after the results.", "structure": {"cell": {"a": 8.229}, "sites": [["Ba", "8c", 0.25, 0.25, 0.25], ["Ta", "4a", 0, 0, 0], ["W", "4b", 0.5, 0.5, 0.5], ["O", "24e", 0.2424, 0, 0]], "relaxed_in": "r²SCAN+U (U = 3 eV on W)", "starting_structure": "a calculated one from the Alexandria database"}, "ground_state": {"method": "r²SCAN+U", "program": "dft", "energy_above_hull_meV_per_atom": 33, "magnetic_order": "antiferromagnetic"}, "notes_on_the_results": {"notes": ["The calculation in r²SCAN gave no ordering temperature. The response leaves out the U with which the crystal was relaxed. In this calculation its electrons settled in a metallic state, which is probably not their lowest, so there are no values.", "The remaining notes are on the crystal's structure and ground state.", "The lowest calculated mixture of competing phases rests on the fitted energy of W, with which that metal's compounds are usually off by 0.1 eV for each of its atoms, and seldom by over 0.3. Alloys and other metal-rich compounds of W are left out in r²SCAN+U, and one of them might lower the mixture."]}, "run_times": {"this_calculation": ["r²SCAN single point (20 atoms, 64 k-points, spin-polarised, light settings): 13 s on 4 vCPUs (AMD EPYC)."]}}